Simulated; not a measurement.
{"formula": "BiInMoO6", "space_group": "P-31c", "property": "elastic stiffness", "method": {"name": "r²SCAN, from the stresses under strains of about 1% with the atoms relaxed, at 0 K", "program": "dft", "known_error": "In our tests of r²SCAN on semiconductors and insulators without moments, the bulk modulus was typically 6% from the measured one (167 crystals), and the shear modulus 4%, mostly too high (57)."}, "notes": ["The constants are the independent ones, in Voigt's notation, with x along a and y in the plane of a and b.", "The first three moduli are a polycrystal's, as Hill's means of Reuss's and Voigt's bounds, and they give the sound speeds and the Debye temperature. The hydrostatic bulk modulus is a single crystal's, in the limit of zero pressure. The minimum conductivity is Cahill's estimate of what vibrations alone would carry in the same solid fully disordered, at high temperature, and isn't the crystal's.", "An elastically stable crystal can still have unstable vibrations.", "The values leave out spin–orbit coupling."], "structure": {"cell": {"a": 5.397, "c": 9.667}, "sites": [["Bi", "2b", 0, 0, 0], ["In", "2c", "1/3", "2/3", 0.25], ["Mo", "2d", "2/3", "1/3", 0.25], ["O", "12i", 0.0316, 0.3798, 0.6376]], "relaxed_in": "r²SCAN", "starting_structure": "a calculated one from the Alexandria database"}, "values": {"bulk_modulus_GPa": 133, "shear_modulus_GPa": 56.2, "young_modulus_GPa": 148, "poisson_ratio": 0.32, "elastically_stable": true, "elastic_constants_GPa": {"C11": 254, "C12": 133, "C13": 94.3, "C33": 136, "C44": 64.1, "C15": 16.6}, "density_g_per_cm3": 7.02, "hydrostatic_bulk_modulus_GPa": 124, "bulk_modulus_bounds_GPa": [124, 143], "shear_modulus_bounds_GPa": [53.2, 59.2], "universal_anisotropy_index": 0.71, "bulk_over_shear_modulus": 2.38, "young_moduli_along_x_y_z_GPa": [156, 156, 90.4], "linear_compressibilities_along_x_y_z_per_TPa": [1.2, 1.2, 5.68], "longitudinal_sound_speed_km_per_s": 5.45, "transverse_sound_speed_km_per_s": 2.83, "mean_sound_speed_km_per_s": 3.17, "debye_temperature_K": 395, "minimum_lattice_thermal_conductivity_W_per_m_K": 1.1}, "ground_state": {"method": "r²SCAN", "program": "dft", "energy_above_hull_meV_per_atom": 134, "magnetic_order": "none"}, "notes_on_the_results": {"notes": ["The remaining notes are on the crystal's structure and ground state.", "At its size, the gap in r²SCAN is typically 20 to 40% too narrow, by our tests, and can be under half the real one."]}, "run_times": {"this_property": ["r²SCAN relaxation in a fixed cell for the elastic constants, 5 runs (18 atoms, 75 k-points): from 8 s (1 step) to 25 s (6 steps) on 16 vCPUs (Intel Xeon), summing to 98 s."]}}